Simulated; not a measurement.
{"material": "amorphous SiO₂/largely crystalline HfO₂ with an oxide layer of 50% B and 50% Sr", "family": "dipole layers between amorphous silica and largely crystalline hafnia", "design": {"dopant": "B", "codopant": "Sr", "share": 50}, "added_cations_1e14_per_cm2": {"B": 3.63, "Sr": 3.63}, "method": "Learned potentials made this structure. NEP89 quenched the two films, and PET-MAD relaxed them, and then, with every mass set to 25 u, melted the middle of the stack at 5000 K, held it at 3200 K for 4.5 ps, cooled it to 1400 K in 9 ps and then to 100 K, and relaxed it. r²SCAN at 500 eV (PAW, Γ point, dipole correction) then relaxed it for up to 12 steps, towards 0.12 eV/Å. Atoms tagged 0 stayed where the potentials put them, and those tagged 2 moved as one body. The undoped stacks' and crystalline oxides' values were calculated beforehand in the DFT code, with the same PAW files. A threshold shift is the vacuum step of a blank, which is the same stack with a layer of HfO₂, less this stack's.", "check_against_measurements": "This method missed its check: for six elements, differences between mean shifts were 0.32 V off, where 0.25 was allowed and predicting no change gives 0.44. That supports a large change's direction, and not its size. The other quantities are unchecked. No measured shift was compared for B. Measured with Sr alone, in other stacks: the most negative of five caps of unknown dose (Kirsch et al., Applied Physics Letters, 2008), whose shifts were 0.25 to 0.6 V in size (Sivasubramani et al., VLSI Symposium 2007).", "limits": "There is no silicon channel, gate metal or fixed charge, and the layer was put at the interface by hand. The potentials have no explicit long-range electrostatics. PET-MAD's energies favour large dipoles more than r²SCAN's do, so it probably exaggerates differences between layers. The slab's free faces can set its gap. The melt's height is fixed by an assumed volume for each oxide, which the added thickness mostly repeats.", "note": "This is one small glass. Its step scatters from glass to glass by 0.6 to 1.2 V, depending on the layer, so only the mean of many is a prediction. A state's shares are as the DFT code divides it among the atoms, and another division would give other shares.", "zero_of_the_shifts": "The blank only adds HfO₂ to HfO₂, which should shift nothing, yet its vacuum step lies 0.26 ± 0.05 V from that of the stack with no layer, for an unknown cause. So the zero of these shifts is unsure by about that much, and those from the blank were mostly more negative than the measured ones.", "threshold_shift_of_all_cells_V": {"mean": -0.779, "standard_error": 0.09, "cells": 127, "mean_from_the_stack_with_no_layer": -0.516}, "r2SCAN": {"vacuum_step_hafnia_less_silica_eV": -1.771, "slab_gap_eV": 3.816, "highest_filled_state_shares": {"O": 0.94, "Si": 0.01, "Hf": 0.01, "B": 0.01, "Sr": 0.02}, "lowest_empty_state_shares": {"O": 0.41, "Si": 0.0, "Hf": 0.59, "B": 0.0, "Sr": 0.0}, "threshold_shift_V": 0.716, "largest_force_left_eV_per_angstrom": 0.076, "dopants": {"B": {"effective_coordination_number": 3.42, "oxygen_bond_angstrom": 1.425, "share_of_its_oxygens_on_Si": 0.29, "share_of_its_oxygens_on_Hf": 0.64}, "Sr": {"effective_coordination_number": 5.62, "oxygen_bond_angstrom": 2.556, "share_of_its_oxygens_on_Si": 0.63, "share_of_its_oxygens_on_Hf": 0.37}}, "Si_O_Si_bridges": 44, "oxygens_on_one_Si": 9, "O_O_bonds": 0}, "structure_from_the_learned_potentials": {"cell_angstrom": [10.5, 10.5, 29.0], "elements": "O Si O O O Si Si Si Si O O Si O O Si O O Si O O O Si O O O O O Si Si Si O O O O O Si O Si O Si O O O Si Si O O O Si Si O O Si O Si O O O O O O Si O O Si O O O O O O Si Hf O O Hf O Hf O Hf O O Hf O Hf O O O O O Hf Hf Hf O O Hf O O O Hf O Hf O Hf O O O O Hf Hf Hf Hf O Hf O O O Hf O O O O O Hf O Hf O O O O Hf O O O O Hf O O O O O Hf O O O O B Sr O O O O O Sr O B Sr Sr O O B B", "tags": "000101101000011110101101111000110100010111000001100111101000011001010111222211211122221111112221221122221111221112222112212122111112211121222211111111111111111111", "positions_angstrom": [[9.705, 2.914, 5.381], [5.353, 4.503, 6.792], [2.316, 9.972, 5.906], [6.31, 3.706, 10.707], [0.91, 6.389, 7.722], [6.654, 3.757, 12.328], [6.12, 9.139, 11.216], [0.956, 6.766, 6.122], [3.881, 7.261, 12.318], [6.154, 0.969, 7.987], [7.594, 1.298, 5.819], [10.492, 2.656, 8.531], [0.578, 3.699, 7.436], [9.367, 6.975, 10.088], [4.13, 2.178, 11.438], [1.413, 7.356, 10.053], [2.305, 10.255, 10.356], [9.18, 1.547, 6.158], [5.358, 9.982, 10.063], [6.654, 5.392, 6.412], [0.637, 4.567, 11.859], [2.63, 10.116, 11.943], [1.204, 1.643, 8.909], [1.412, 0.067, 12.926], [6.2, 5.182, 13.029], [5.203, 2.76, 12.513], [8.431, 4.503, 11.858], [7.882, 5.614, 7.418], [3.874, 9.891, 6.442], [2.011, 6.292, 8.907], [8.829, 7.902, 15.53], [6.602, 6.225, 10.104], [5.508, 2.968, 6.275], [5.156, 7.837, 11.508], [10.183, 0.298, 5.808], [0.75, 9.684, 6.371], [4.953, 0.424, 5.74], [7.824, 7.232, 9.688], [9.308, 1.839, 7.756], [2.174, 4.664, 11.252], [10.405, 9.639, 10.31], [2.869, 3.229, 11.551], [0.666, 5.363, 5.299], [6.073, 1.426, 6.422], [3.725, 6.947, 6.605], [9.153, 5.271, 6.573], [5.13, 4.514, 8.413], [2.132, 4.861, 9.631], [9.766, 3.64, 11.515], [10.303, 4.247, 6.115], [4.221, 5.457, 6.147], [9.931, 3.218, 9.945], [1.034, 10.498, 9.376], [10.225, 7.94, 12.299], [6.349, 4.732, 9.508], [3.804, 10.355, 8.007], [9.65, 2.339, 12.508], [2.442, 7.147, 5.669], [4.506, 8.368, 6.368], [0.769, 9.697, 8.004], [0.193, 8.203, 5.905], [0.022, 7.948, 10.727], [6.647, 9.915, 12.503], [7.91, 7.113, 8.068], [4.909, 0.551, 8.956], [2.949, 8.594, 12.422], [7.689, 4.542, 8.639], [4.409, 1.841, 9.857], [3.37, 6.848, 8.201], [3.805, 0.724, 12.15], [7.462, 8.622, 10.408], [1.722, 0.19, 14.574], [0.967, 6.578, 23.262], [0.958, 2.576, 21.694], [0.966, 5.101, 21.878], [4.465, 1.324, 23.275], [0.823, 2.945, 17.34], [1.189, 7.194, 19.658], [2.716, 5.427, 23.694], [0.958, 3.186, 19.281], [1.071, 9.312, 15.181], [8.73, 1.254, 14.568], [6.214, 3.987, 22.168], [6.216, 0.176, 23.701], [0.963, 1.321, 23.274], [7.962, 10.354, 21.88], [4.497, 10.305, 18.825], [3.168, 6.482, 19.329], [2.534, 8.921, 20.044], [5.842, 6.465, 19.698], [6.898, 8.025, 16.267], [10.237, 8.89, 16.513], [7.965, 6.577, 23.265], [4.461, 7.824, 21.687], [0.965, 10.356, 21.873], [9.708, 2.16, 16.162], [2.713, 2.618, 23.649], [7.96, 2.577, 21.689], [4.984, 4.856, 17.336], [7.946, 2.759, 19.411], [6.217, 7.867, 23.642], [7.964, 1.325, 23.273], [4.466, 10.352, 21.886], [2.715, 3.985, 22.173], [9.735, 6.57, 20.189], [7.966, 8.435, 18.044], [10.056, 0.168, 17.327], [5.367, 8.137, 17.648], [6.214, 9.239, 22.17], [9.714, 9.242, 22.159], [6.453, 10.085, 18.323], [4.603, 4.903, 19.287], [0.801, 8.309, 18.057], [4.465, 6.572, 23.27], [2.708, 7.87, 23.64], [9.707, 2.621, 23.651], [7.96, 7.827, 21.68], [0.483, 0.003, 19.199], [9.63, 4.037, 20.039], [9.716, 5.432, 23.692], [4.464, 5.101, 21.879], [9.375, 3.548, 14.693], [9.715, 7.872, 23.63], [4.42, 8.131, 19.46], [4.461, 2.573, 21.689], [2.713, 9.238, 22.165], [8.273, 2.599, 17.514], [2.877, 3.804, 20.013], [9.846, 9.231, 20.106], [6.602, 1.241, 19.397], [7.781, 7.19, 19.648], [9.716, 0.177, 23.69], [6.215, 5.425, 23.693], [9.955, 1.641, 19.564], [0.589, 5.329, 18.8], [4.142, 1.592, 19.682], [2.71, 0.175, 23.693], [6.647, 9.975, 16.267], [7.964, 5.104, 21.877], [0.967, 7.826, 21.676], [6.212, 2.618, 23.644], [9.713, 3.989, 22.174], [2.168, 1.302, 19.419], [4.49, 2.777, 18.177], [3.236, 0.584, 14.886], [5.029, 2.926, 15.846], [8.794, 2.523, 13.796], [5.754, 1.003, 14.324], [8.441, 5.526, 18.621], [3.04, 5.946, 11.796], [4.474, 6.724, 13.744], [0.844, 1.44, 15.094], [6.321, 8.944, 20.058], [8.981, 6.1, 13.657], [6.57, 6.652, 14.815], [9.69, 5.392, 19.324], [2.634, 2.904, 15.515], [9.226, 10.268, 12.588], [7.417, 2.77, 13.377], [6.219, 3.832, 20.038], [5.723, 6.149, 13.879], [4.958, 3.511, 17.018]]}, "structure_after_r2SCAN": {"cell_angstrom": [10.5, 10.5, 29.0], "elements": "O Si O O O Si Si Si Si O O Si O O Si O O Si O O O Si O O O O O Si Si Si O O O O O Si O Si O Si O O O Si Si O O O Si Si O O Si O Si O O O O O O Si O O Si O O O O O O Si Hf O O Hf O Hf O Hf O O Hf O Hf O O O O O Hf Hf Hf O O Hf O O O Hf O Hf O Hf O O O O Hf Hf Hf Hf O Hf O O O Hf O O O O O Hf O Hf O O O O Hf O O O O Hf O O O O O Hf O O O O B Sr O O O O O Sr O B Sr Sr O O B B", "tags": "000101101000011110101101111000110100010111000001100111101000011001010111222211211122221111112221221122221111221112222112212122111112211121222211111111111111111111", "positions_angstrom": [[9.705, 2.914, 5.381], [5.353, 4.503, 6.792], [2.316, 9.972, 5.906], [6.352, 3.678, 10.672], [0.91, 6.389, 7.722], [6.696, 3.761, 12.289], [6.143, 9.121, 11.192], [0.956, 6.766, 6.122], [3.908, 7.27, 12.299], [6.154, 0.969, 7.987], [7.594, 1.298, 5.819], [10.492, 2.656, 8.531], [0.578, 3.699, 7.436], [9.389, 6.978, 10.09], [4.148, 2.191, 11.403], [1.439, 7.364, 10.043], [2.344, 10.23, 10.303], [9.18, 1.547, 6.158], [5.384, 10.006, 10.071], [6.654, 5.392, 6.412], [0.654, 4.59, 11.842], [2.682, 10.118, 11.884], [1.204, 1.643, 8.909], [1.475, 0.125, 12.842], [6.18, 5.162, 12.972], [5.225, 2.772, 12.467], [8.452, 4.527, 11.825], [7.882, 5.614, 7.418], [3.874, 9.891, 6.442], [2.011, 6.292, 8.907], [8.955, 8.1, 15.241], [6.621, 6.214, 10.108], [5.508, 2.968, 6.275], [5.165, 7.823, 11.449], [10.183, 0.298, 5.808], [0.75, 9.684, 6.371], [4.953, 0.424, 5.74], [7.842, 7.22, 9.685], [9.308, 1.839, 7.756], [2.192, 4.67, 11.249], [10.428, 9.643, 10.308], [2.882, 3.233, 11.535], [0.666, 5.363, 5.299], [6.073, 1.426, 6.422], [3.725, 6.947, 6.605], [9.153, 5.271, 6.573], [5.13, 4.514, 8.413], [2.157, 4.867, 9.632], [9.787, 3.668, 11.476], [10.303, 4.247, 6.115], [4.221, 5.457, 6.147], [9.944, 3.279, 9.907], [1.049, 10.5, 9.366], [10.303, 7.936, 12.281], [6.352, 4.73, 9.499], [3.804, 10.355, 8.007], [9.687, 2.336, 12.412], [2.442, 7.147, 5.669], [4.506, 8.368, 6.368], [0.769, 9.697, 8.004], [0.193, 8.203, 5.905], [0.053, 7.958, 10.706], [6.682, 9.845, 12.507], [7.91, 7.113, 8.068], [4.909, 0.551, 8.956], [2.984, 8.607, 12.402], [7.689, 4.542, 8.639], [4.402, 1.857, 9.82], [3.37, 6.848, 8.201], [3.859, 0.723, 12.094], [7.475, 8.618, 10.376], [1.82, 0.284, 14.475], [1.23, 6.78, 23.01], [1.221, 2.777, 21.442], [1.23, 5.303, 21.626], [4.728, 1.526, 23.022], [1.006, 3.109, 17.16], [1.453, 7.362, 19.417], [2.979, 5.629, 23.442], [1.208, 3.376, 19.078], [1.093, 9.461, 15.093], [8.878, 1.299, 14.498], [6.477, 4.189, 21.916], [6.48, 0.377, 23.449], [1.226, 1.522, 23.022], [8.226, 10.556, 21.628], [4.731, 10.513, 18.56], [3.452, 6.692, 19.048], [2.776, 9.122, 19.789], [6.13, 6.676, 19.467], [7.063, 8.198, 15.982], [10.268, 9.029, 16.43], [8.228, 6.778, 23.013], [4.724, 8.026, 21.435], [1.228, 10.558, 21.621], [9.887, 2.299, 15.987], [2.976, 2.819, 23.397], [8.223, 2.779, 21.437], [5.389, 5.063, 17.094], [8.181, 2.915, 19.214], [6.48, 8.068, 23.39], [8.227, 1.527, 23.021], [4.729, 10.554, 21.634], [2.978, 4.187, 21.921], [9.999, 6.75, 19.967], [8.236, 8.641, 17.738], [10.252, 0.352, 17.178], [5.62, 8.325, 17.432], [6.477, 9.44, 21.918], [9.977, 9.443, 21.907], [6.68, 10.3, 18.065], [4.884, 5.131, 19.019], [0.997, 8.434, 17.837], [4.728, 6.773, 23.017], [2.971, 8.071, 23.388], [9.97, 2.823, 23.398], [8.223, 8.028, 21.428], [0.756, 0.205, 18.987], [9.851, 4.244, 19.782], [9.979, 5.634, 23.44], [4.727, 5.302, 21.627], [9.433, 3.629, 14.532], [9.978, 8.074, 23.378], [4.673, 8.351, 19.219], [4.724, 2.775, 21.437], [2.976, 9.44, 21.913], [8.43, 2.664, 17.34], [3.151, 4.02, 19.773], [10.08, 9.431, 19.858], [6.746, 1.448, 19.203], [8.067, 7.412, 19.389], [9.979, 0.379, 23.438], [6.478, 5.627, 23.441], [10.214, 1.83, 19.39], [0.861, 5.504, 18.569], [4.438, 1.824, 19.416], [2.973, 0.377, 23.441], [6.823, 10.155, 16.026], [8.227, 5.306, 21.625], [1.23, 8.028, 21.424], [6.475, 2.82, 23.392], [9.976, 4.191, 21.921], [2.442, 1.512, 19.167], [4.678, 3.029, 17.895], [3.348, 0.586, 14.83], [5.299, 3.116, 15.598], [8.862, 2.535, 13.686], [5.805, 1.024, 14.18], [8.741, 5.784, 18.319], [3.052, 5.943, 11.827], [4.544, 6.77, 13.72], [1.022, 1.61, 14.93], [6.602, 9.16, 19.796], [9.132, 6.128, 13.589], [6.724, 6.756, 14.609], [9.952, 5.594, 19.068], [2.884, 2.924, 15.499], [9.287, 10.223, 12.613], [7.47, 2.733, 13.287], [6.471, 4.028, 19.792], [5.804, 6.192, 13.779], [5.26, 3.735, 16.751]]}, "run_times": ["melt and quench of 2 cells with the learned potential PET-MAD, 64 runs (162 atoms): 2,868 to 6,389 s each on 4 vCPUs (AMD EPYC).", "r²SCAN relaxation, 128 runs (162 atoms): 114 to 1,656 s each on 16 vCPUs (AMD EPYC, Intel Xeon).", "HSE06 single point, 4 runs (162 atoms): 556 to 766 s each on 16 vCPUs (AMD EPYC, Intel Xeon)."]}